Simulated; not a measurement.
{"formula": "BeSnSb2", "space_group": "I-42d", "property": "Mössbauer parameters", "of": {"nucleus": "121Sb"}, "method": {"name": "r²SCAN+rVV10", "program": "dft", "known_error": "In our tests its isomer shifts missed 16 measured ones by 0.5 mm/s on average, and its quadrupole couplings missed 83 measured ones of various elements, three of them Sb's, by 10% in the median."}, "notes": ["The parameters are for atoms at rest. The coupling is eQVzz, for a tabulated quadrupole moment Q of −543 mb (Stone, IAEA, INDC(NDS)-0833, 2021).", "The isomer shift is against InSb, from the density at the nucleus by a straight line that is fitted to measured shifts. In our tests that line put InSb itself at +0.47 mm/s, and not at zero. How well it ranks similar crystals hasn't been tested.", "Spin–orbit coupling is left out, which can move the gradients at and beside Sn and Sb. In our tests it moved some heavy elements' by next to nothing, and Bi's in Bi₂Se₃ by over half.", "The remaining notes are on the crystal's structure and ground state.", "With spin–orbit coupling a gap in r²SCAN+rVV10 is usually too narrow, so it needn't be nearer the real one than the gap without."], "caution": "The crystal's structure or ground state is in some doubt; see the notes after the results.", "structure": {"cell": {"a": 6.052, "c": 12.144}, "sites": [["Be", "4a", 0, 0, 0], ["Sn", "4b", 0, 0, 0.5], ["Sb", "8d", 0.1979, 0.25, 0.125]], "relaxed_in": "r²SCAN+rVV10", "starting_structure": "a calculated one, made by putting other elements into a structure from the Materials Project or the Crystallography Open Database and relaxing it with the learned potential PET-OMat"}, "values": {"sites": {"Sb": {"isomer_shift_mm_per_s": 0.32, "quadrupole_coupling_mm_per_s": 13.5, "Vzz_1e21_V_per_m2": -30.8, "asymmetry": 0.51, "Vzz_axis": "at 29° to its shortest bond (to Be)"}}}, "ground_state": {"method": "r²SCAN+rVV10", "program": "dft", "energy_above_hull_meV_per_atom": 0, "magnetic_order": "none"}, "notes_on_the_results": {"notes": ["By Löwdin's projections, Sb's valence shell holds 1.42 s and 3.31 p electrons, of which the p orbital along the axis of Vzz holds 1.24 electrons, and the two across it 1.03 each on average. These counts move charge from anions to cations, so they compare only between sites with like neighbours, and to about 0.03 electron. They can explain a change of tens of percent in a gradient, but no smaller one. In a few test crystals an s electron was worth about −19 mm/s of shift, and a p electron +1.", "The remaining notes are on the crystal's structure and ground state.", "In r²SCAN+rVV10, a gap as narrow as this crystal's is often half the real one, or less."]}, "run_times": {"this_property": ["r²SCAN+rVV10 single point with electric field gradients (8 atoms, 200 k-points): 21 s on 4 vCPUs (AMD EPYC).", "r²SCAN+rVV10 single point (8 atoms, 200 k-points): 25 s on 4 vCPUs (AMD EPYC).", "Together these used 3.1 vCPU-minutes."]}}